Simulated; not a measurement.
{"formula": "Ag2Ga2TeS3", "space_group": "C2", "property": "doping limits", "method": {"name": "r²SCAN supercells of the charged native defects, at one k-point, corrected for their size, and set against HSE06's band edges", "program": "VASP 6.6.1, with our DFT code for the band edges and the permittivity, and pydefect 0.10.1 for the correction", "known_error": "Where two crystals' limits differed by 0.75 eV or more, the one with the lower value had reached the higher measured carrier density in 26 of 26 p-type pairs, mostly against three oxides, and 36 of 47 n-type ones, and in wide gaps the limits can be too hopeful by 0.7 eV or more."}, "notes": ["The limits are from vacancies of Ag, Ga, Te and S; interstitial Ag, Ga, Te and S; the antisites S on Ag, S on Ga, Te on Ag, Te on Ga, Ag on S, Ag on Te, Ga on S, Ga on Te, Ga on Ag and Ag on Ga. Net charges are in brackets, with any spin. With its electrons paired, each is taken at its usual charges, or, if it has none, at growing charges of both signs, up to one that is too great for it, and beyond 4 only as far as its ions' full charges lead. Unpaired electrons are tried where one of those states has a level for them. A listed state needn't be the defect's stable one anywhere in the gap, and at a high charge may include carriers that the host traps beside it. The supercell has 48 atoms, and its images lie 10.7 Å apart. There, at one mean-value k-point, away from Γ, VASP relaxed 113 defect structures with PBEsol, and then, with r²SCAN, each defect's best at each charge that it held. A relaxation stops, often at its first step in the second functional, once it is predicted to gain under 4 meV more in the first or 8 meV in the second, and that gain is counted. One that runs out of steps may have up to 50 meV left. The size correction (after Kumagai and Oba) uses a static permittivity of 9.7 to 10.4 by axis.", "A limit is the Fermi level at which the first of these native defects costs nothing, and says nothing of whether a dopant dissolves or is shallow.", "The remaining notes are on the crystal's structure and ground state.", "r²SCAN puts Cu's and Ag's filled d levels too high, so such a compound's gap is typically 0.6 to 1.1 eV too narrow, and can close."], "caution": "Some of these results are doubtful; see the notes after them.", "structure": {"cell": {"a": 12.124, "b": 5.797, "c": 6.044, "beta": 117.53}, "sites": [["Ag", "4c", 0.143, 0, 0.8735], ["Ga", "4c", 0.1292, 0.4557, 0.3928], ["Te", "2a", 0, 0.703, 0], ["S", "2b", 0, 0.2462, 0.5], ["S", "4c", 0.2492, 0.7123, 0.7033]], "relaxed_in": "r²SCAN", "starting_structure": "a calculated one, made by putting other elements into a structure from the Materials Project or the Crystallography Open Database and relaxing it with the learned potential PET-OMat"}, "values": {"host_band_gap_eV": 1.92, "p_type_limit_above_valence_band_eV": 0.19, "n_type_limit_below_conduction_band_eV": 0.55, "growth_for_these_limits": "the best for each doping"}, "ground_state": {"method": "r²SCAN", "program": "our DFT code", "energy_above_hull_meV_per_atom": 25, "magnetic_order": "none"}, "notes_on_the_results": {"notes": ["Aligned by the mean electrostatic potential, HSE06's valence-band top lies 0.41 eV below r²SCAN's, and its conduction-band bottom 0.19 eV above r²SCAN's, whose gap is 1.31 eV with the supercell's settings. These values leave out spin–orbit coupling, which narrows the ground state's gap by 0.02 eV. The chemical potentials are bounded by the crystal's competing phases, calculated in our DFT code with r²SCAN at 0 K. Any lower form of its own formula is ignored. These energies put the crystal 25 meV per atom above its competing phases of other formulas, which is within the functional's error, so it is taken as level with them, which narrows the chemical potentials' range or fixes them.", "p-type limit: 0.19 eV, counted from the valence-band top into the gap. With the Fermi level there, Ga on Ag (2+) costs nothing. By HSE06's edges that is too near the edge to tell whether p-type doping is hindered. This is with chemical potentials, counted from the elements at 0 K, of −0.15 eV for Ag, −1.20 eV for Ga, 0.00 eV for Te and −0.59 eV for S, in equilibrium with elemental Te, solid AgGaS₂ from the Materials Project, solid AgGaTe₂ from the Materials Project and solid Ag₂Te from our own calculations. The limit depends on how stable solid Ag₂Te really is, for which only a predicted structure was used.", "In that growth, with the Fermi level at the valence-band top, the formation energies, in the order in which the donors would pin it, are −0.39 eV for Ga on Ag (2+), 0.18 eV for interstitial Ag (+), 0.50 eV for Te on Ag (2+, spin 1/2), 0.54 eV for the S vacancy (2+), 0.80 eV for interstitial Ga (3+), 1.22 eV for Ag on S (3+), 0.84 eV for the Te vacancy (2+), 1.59 eV for Te on Ag (3+), 1.86 eV for Ga on S (3+), 1.40 eV for interstitial Ga (2+, spin 1/2), 0.72 eV for Ga on Ag (+, spin 1/2), 2.41 eV for Ga on Te (3+), 0.94 eV for Te on Ag (+), 2.13 eV for Ga on S (2+, spin 1/2), 2.21 eV for Ag on S (2+, spin 1/2), 1.19 eV for Ag on S (+), 1.25 eV for Te on Ga (+), 3.97 eV for S on Ga (3+), 2.73 eV for Ga on Te (2+, spin 1/2), 2.84 eV for S on Ga (2+, spin 1/2), 1.57 eV for S on Ag (+), 1.59 eV for Ag on Te (+), 1.87 eV for the S vacancy (+, spin 1/2), 1.87 eV for interstitial Ga (+), 2.17 eV for the Te vacancy (+, spin 1/2), 2.25 eV for Ga on S (+), 2.44 eV for Ga on Te (+) and 2.87 eV for S on Ga (+). Where a defect costs more at a greater charge, by these energies it never takes that charge with the Fermi level in the gap. Ga on Ag (2+) has 3 S at 2.36 to 2.40 Å and 1 Te at 2.59 Å, where Ag had 3 S at 2.55 to 2.59 Å and 1 Te at 2.79 Å.", "n-type limit: 0.55 eV, counted from the conduction-band bottom into the gap. With the Fermi level there, the Ag vacancy (−) costs nothing. This is with chemical potentials, counted from the elements at 0 K, of 0.00 eV for Ag, −0.74 eV for Ga, −0.31 eV for Te and −0.90 eV for S, in equilibrium with elemental Ag, solid AgGaS₂ from the Materials Project, solid AgGaTe₂ from the Materials Project and solid Ag₂Te from our own calculations.", "In that growth, with the Fermi level at the conduction-band bottom, the formation energies, in the order in which the acceptors would pin it, are −0.55 eV for the Ag vacancy (−), 0.12 eV for Ag on Ga (2−), 0.69 eV for the Ga vacancy (3−), 0.80 eV for the S vacancy (2−), 1.02 eV for the Ga vacancy (2−, spin 1/2), 0.76 eV for Ag on Ga (−, spin 1/2), 2.80 eV for Ag on S (3−), 1.94 eV for the Te vacancy (2−), 3.04 eV for Ga on Te (3−), 1.06 eV for the S vacancy (−, spin 1/2), 2.19 eV for Ag on S (2−, spin 1/2), 2.21 eV for interstitial S (2−), 3.34 eV for Ga on S (3−), 2.46 eV for Ga on Te (2−, spin 1/2), 2.53 eV for Ga on S (2−, spin 1/2), 1.59 eV for Ag on S (−), 3.26 eV for interstitial Te (2−), 1.73 eV for Ag on Te (−), 1.88 eV for Ga on S (−), 2.00 eV for the Te vacancy (−, spin 1/2), 2.25 eV for Ga on Te (−), 2.40 eV for interstitial S (−, spin 1/2) and 3.01 eV for interstitial Te (−, spin 1/2). Where a defect costs more at a greater charge, by these energies it never takes that charge with the Fermi level in the gap. For Ag on Te (3−) there is only a rough estimate from PBEsol, by which it would pin the Fermi level later. Around the Ag vacancy (−), its 3 nearest S (at first 2.55 to 2.59 Å away) move about 0.05 Å inwards, and its nearest Te (at first 2.79 Å away) moves about 0.3 Å inwards.", "S on Ag (3+), S on Ag (2+), Te on Ga (3+), Te on Ga (2+), Ag on Te (3+), Ag on Te (2+), Ga on S (5+), Ga on S (4+), Ga on Te (5+) and Ga on Te (4+) are left out, since each doesn't hold that charge here, and takes electrons from the valence band or from distant atoms. Whether a defect holds a charge was tested only in PBEsol or r²SCAN, so a state that is left out might be held with the Fermi level between r²SCAN's band edge and HSE06's. The p-type limit lies beyond r²SCAN's own band edge, so such a state could pin the Fermi level sooner. A hole or an electron in a wide orbital that is made of a band's own states is taken to move with that band's edge from r²SCAN to HSE06. The formation energies above include that change, which is 0.83 eV for S on Ga (3+) and 0.83 eV for Te on Ag (3+)."]}, "run_times": {"this_property": ["Our DFT code, r²SCAN single point (8 atoms, 60 k-points): 7 s on 4 vCPUs (Intel Xeon).", "Our DFT code, HSE06 single point with band energies (8 atoms, 75 k-points, bands at 3 k-points): 1.9 min on 16 vCPUs (Intel Xeon).", "Our DFT code, r²SCAN single point with band energies (8 atoms, 5×5×5 k-mesh, bands at 4 k-points): 16 s on 4 vCPUs (Intel Xeon).", "Our DFT code, r²SCAN DFPT Γ-point phonons, permittivity and Born charges with their ground state (8 atoms, 120 k-points, 8×8×8 k-mesh for the density and further k-points of its own for the field's response): 99 s on 16 vCPUs (AMD EPYC).", "pydefect, finite-size charge corrections, 166 runs: 1 to 5 s each on 4 vCPUs, summing to 7.1 min.", "Its runs, timed or not, include those on the perfect crystal, and any on an element, but not those behind its hull of competing phases."]}}